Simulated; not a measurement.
{"formula": "Sr2SmCu2NbO8", "space_group": "I4/mcm", "property": "Bader charges", "method": {"name": "r²SCAN+U (U = 3 eV on Cu), with Bader's analysis of the density", "program": "our DFT code", "known_error": "In our tests on ten compounds of lanthanides with 4f in the core, our DFT code's charge on the lanthanide was 0.03 to 0.08 e higher than VASP's, and no other element's differed by more."}, "notes": ["A Bader charge is not an oxidation state: in a salt it's usually smaller, and in an alloy it also counts how the atoms share the space.", "Our own script averages the atoms' charges, and gives any maximum of the density on a bond between two like atoms of a non-metal or metalloid to those atoms.", "The remaining notes are on the crystal's structure and ground state.", "Sm is calculated as trivalent, with its 4f electrons held in the core, so their moment and levels are left out. Its PAW file is pslibrary's, regenerated with an added f projector that was set by agreement with VASP.", "Sm's empty 4f level may really lie below the conduction band, and narrow the gap.", "In our tests on ten oxides and oxychlorides of divalent Cu, the gap in r²SCAN with a U missed measured ones by 0.4 eV on average, and was from 1.0 too narrow to 0.4 too wide.", "r²SCAN+U can choose the wrong magnetic order, or give one to a crystal that really has none."], "structure": {"cell": {"a": 5.478, "c": 23.345}, "sites": [["Sr", "8g", 0, 0.5, 0.0997], ["Sm", "4b", 0, 0.5, 0.25], ["Cu", "8f", 0, 0, 0.1785], ["Nb", "4c", 0, 0, 0], ["O", "8f", 0, 0, 0.0834], ["O", "8h", 0.1845, 0.6845, 0], ["O", "16l", 0.247, 0.747, 0.3142]], "relaxed_in": "r²SCAN+U (U = 3 eV on Cu)", "starting_structure": "a calculated one from the Materials Project"}, "values": {"mean_charges_e": {"Sr": 1.64, "Sm": 2.18, "Cu": 1.11, "Nb": 2.86, "O": -1.32}, "mean_basin_volumes_Å3": {"Sr": 16.3, "Sm": 14.3, "Cu": 9.5, "Nb": 8.8, "O": 12.6}}, "ground_state": {"method": "r²SCAN+U", "program": "our DFT code", "energy_above_hull_meV_per_atom": 0, "magnetic_order_without_4f_moments": "antiferromagnetic"}, "run_times": {"this_property": ["Our DFT code, r²SCAN+U single point with Bader charges (28 atoms, 100 k-points, spin-polarised): 34 s on 16 vCPUs (AMD EPYC)."]}}